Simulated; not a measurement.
{"formula": "Zr3Ti2Sn3", "space_group": "P6_3/mcm", "property": "optical response and colour of a metal", "method": {"name": "r²SCAN", "program": "dft", "known_error": "In our tests on 21 metals, its reflectance near 633 nm missed the measured one by 4 percentage points in the median, but by 19 to 28 in copper, TiN and AuAl₂, and in an earlier test by 38 in VN."}, "notes": ["The spectrum is that of independent particles, without local fields or spin–orbit coupling. The free electrons' damping isn't calculated, but taken as 0.1 eV. The transitions between bands are smeared by 0.1 eV, and their lifetimes, which would smooth peaks and dips, are left out.", "A reflectance is a flat surface's at normal incidence, and the colour is that of its mirror reflection in daylight. They and ε are means over polarisations. The film is free-standing and has that mean ε, and the sunlight is AM1.5G. The sphere is far smaller than the wavelength, and a value for a range is a mean over photon energy.", "The lowest plasmon is taken as the first energy at which ε₁ rises through zero with an ε₂ under 2, or under 5 if that zero is sharp. The strongest peak of energy loss can lie far higher. Over 8 eV ε₁ often grazes zero, so the plasmon can be many eV wide, and another zero could have counted. Its energy hasn't been tested against measurement."], "values": {"unscreened_plasma_energy_of_free_electrons_eV": 2.28, "least_unscreened_plasma_energy_over_polarisations_eV": 1.97, "polarisation_of_plasmon_and_onset": "along c", "lowest_plasmon_eV": 16.1, "interband_onset_eV": null, "reflectance_percent": {"450 nm": 47, "550 nm": 54, "633 nm": 56, "650 nm": 56}, "permittivity_at_633_nm": {"ε1": 1.1, "ε2": 25}, "interband_ε2": {"0.5 eV": 45, "0.75 eV": 31, "1 eV": 23, "1.25 eV": 21, "1.5 eV": 24, "2 eV": 24, "3 eV": 11, "5 eV": 8.7}, "colour_CIELAB": {"L*": 78, "a*": 3, "b*": 6, "C*": 7}, "sunlight_absorbed_by_an_opaque_piece_percent": 48, "daylight_through_a_10_nm_film_percent": 25, "width_of_hyperbolic_range_eV": 0.0, "absorption_of_a_small_sphere_in_water_um2_per_um3": {"400 to 700 nm": 15, "700 to 1350 nm": 4.3}, "mean_interband_ε2_from_800_to_2500_nm": 27}, "structure": {"cell": {"a": 8.323, "c": 5.591}, "sites": [["Zr", "6g", 0.2425, 0, 0.25], ["Ti", "4d", "1/3", "2/3", 0], ["Sn", "6g", 0.5999, 0, 0.25]], "relaxed_in": "r²SCAN", "starting_structure": "a guess, made by putting other elements into another crystal's structure, and relaxing or resizing it with learned potentials"}, "ground_state": {"method": "r²SCAN", "program": "dft", "energy_above_hull_meV_per_atom": 0, "magnetic_order": "none"}, "notes_on_the_results": {"notes": ["The free electrons' plasma energy is 2.28 eV (2.0 across c and 2.8 along c). The plasmon is given for light polarised along c, where the crystal conducts best. That polarisation's ε₁ first rises through zero at 0.37 eV, but with an ε₂ of 80 that is too damped to count as a plasmon. The lowest zero that is sharp, or has little loss, is the plasmon at 16.10 eV.", "Up to 8 eV, the mean ε₂ of the transitions between bands has local peaks of 29 at 1.8 eV and 12 at 5.4 eV. For light polarised along c, the ε₂ of the transitions between bands is already over 1 at 0.3 eV, the lowest energy that is looked at, so no onset is given. A clear window, in which it stays under 1 just above the plasmon, is looked for only where the plasmon lies under 5 eV.", "At 633 nm, by axis, ε is 5.4 + 22i across c and −7.4 + 31i along c. Depending on the polarisation, it reflects 52% across c and 65% along c, a contrast of 13 points.", "Between 0.5 and 5 eV, a small sphere of it in water absorbs with its most prominent peak at 4.72 eV, where its cross-section for each volume is 42 μm² per μm³ and ε is 0.88 + 7.5i for the polarisation that absorbs most. The sphere's plasmon needs ε₁ near −3.5 and a small ε₂.", "From 2.59 eV to 3.94 eV, ε₁ is negative for one polarisation and positive for another, and that is the widest of several such stretches. But to count as hyperbolic it has to be larger in size than ε₂ in both, and no such range is 0.05 eV wide. Within that stretch it comes nearest at 3.06 eV, where ε is 1.7 + 11i across c and −1.9 + 11i along c."]}, "run_times": {"this_property": ["r²SCAN single point with independent-particle optics (16 atoms, 216 k-points, 250 bands, k·p interpolation between the k-points): 3.0 min on 4 vCPUs (AMD EPYC)."]}}